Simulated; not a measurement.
{"formula": "VMnP", "space_group": "Pnma", "property": "magnetic moments under pressure", "method": {"name": "r²SCAN, from cells of slightly less and more volume with the shape and atoms relaxed, at 0 K", "program": "dft", "known_error": "In our tests of r²SCAN on three strongly magnetic metals, the net moment's fall with pressure was within 12% of the measured one in two of them, but three times too small in YFe₂, and in 29 crystals whose d ln m/d ln V was 1 or more, another meta-GGA found no magnetic order in half, and typically differed by a factor of two in the rest."}, "notes": ["r²SCAN can give V, Cr or Mn moments that are too large, or that the real metal lacks, and may then make it far too soft. In one test, on ten metals in which a third or more of the atoms were of those elements and had at least 1 μB, three bulk moduli were 24 to 43% below the measured ones, and the rest within 18%.", "The remaining notes are on the crystal's structure and ground state.", "r²SCAN can give a metal moments that are too large, or that the real one lacks, and can choose the wrong order."], "values": {"log_moment_slope_with_log_volume": 2.53, "hydrostatic_bulk_modulus_GPa": 178}, "structure": {"cell": {"a": 5.968, "b": 3.367, "c": 7.138}, "sites": [["V", "4c", 0.0355, 0.25, 0.1641], ["Mn", "4c", 0.1417, 0.25, 0.5618], ["P", "4c", 0.2584, 0.25, 0.8649]], "relaxed_in": "r²SCAN", "starting_structure": "a calculated one from the Open Quantum Materials Database"}, "ground_state": {"method": "r²SCAN", "program": "dft", "energy_above_hull_meV_per_atom": 0, "magnetic_order": "antiferromagnetic"}, "notes_on_the_results": {"notes": ["With 2% less and more volume (steps of 0.02 in ln V), and the shape and atoms relaxed, in the same magnetic order, the pressure changes by +3.80 and −3.31 GPa, which is a bulk modulus of 178 GPa. Each 1% of volume changes a by 0.30%, b by 0.28% and c by 0.43%.", "The integral of the spin density's size, which is 0.91 μB per atom, changes by −4.71% when squeezed and by +5.42% when stretched, so d ln m/d ln V is 2.53."]}, "run_times": {"this_property": ["r²SCAN relaxation in a fixed cell, 8 runs (12 atoms, 600 k-points, spin-polarised): from 35 s (2 steps) to 2.4 min (4 steps) on 16 vCPUs, summing to 7.8 min."]}}